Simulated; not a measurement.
{"material": "amorphous Ti₀.₈Hf₀.₂O₂ on GaN", "family": "amorphous insulators on GaN and silicon carbide", "design": {"channel": "GaN", "host": "Ti", "guest": "Hf", "share": 0.2, "nitrogen": 0}, "what": "band alignment of amorphous Ti₀.₈Hf₀.₂O₂ on GaN(0001)", "method": "The line-up is the mean of 10 stacks in r²SCAN, and the insulator's edges are the median of 6 vibrating cells in dielectric-dependent PBE0. All were quenched with the learned potential PET-MAD. The channel's edges are HSE06's, with spin–orbit coupling. The code is our DFT code, but for the channel's lattice and spin–orbit shift and the permittivity, which are VASP's. The interfaces are abrupt, with no interlayer. A stack has a gap if r²SCAN gives it over 0.3 eV at its one k-point. The others are averaged in, and the barriers are unsound if they are the majority. VASP is version 6.6.1, in our patched build r9 for the channel, and our patched build r10 for the permittivity. Stacks and cells of the glass are tested by their structures, with limits of our own, and those that fail are left out of the means. A stack fails if no chain of bonds leads through its insulator, if it holds a molecule of N₂, or if it partly crystallised. A cell of the glass fails for either of the last two reasons, and also counts as partly crystallised if neighbouring cations' bond-order vectors q₆ overlap by over 0.5 on average. One with a bond between two anions is also run in r²SCAN on 2×2×2 k-points, and fails unless it has a gap of at least 0.5 eV there. Any that fail several tests are counted under only one. The method's own check against measurements was made without these tests. In 1 of the 6 cells of the glass that count, the relaxation stopped with a force of over 0.1 eV/Å left. The largest is 0.21 eV/Å. In 3 of the 6 cells of the glass that count, the conduction edge passes over a different number of empty levels in the snapshot than at rest, so its shift with the vibrations is partly a change of level. PET-MAD gives forces in two ways, as the gradient of its energy and by a quicker direct prediction, which needn't agree with it. The glass alone was quenched with the gradient. The stacks, and the glasses in the method's own check against measurements, were quenched with the direct forces. On average, the middles of the stacks' films are 94% as dense as the glass. The optical permittivity is from r²SCAN in VASP.", "check_against_measurements": {"summary": "Barriers for holes were compared with 18 photoemission values from three groups, mostly of simple oxides on GaN. A change of insulator within one group's values was 0.63 eV off, against 1.03 eV for predicting no change, but among the metal oxides alone it was hardly better than predicting no change. Barriers for electrons failed the same check (1.6 eV off, no better than no change), and oxynitrides, the interface's own dipole and the other properties are unchecked.", "properties": {"barrier for holes": {"bar": "missed, with an error in a change of 0.63 eV, where 0.5 was allowed and predicting no change gives 1.03", "least_change_taken_as_resolved": "0.65 eV"}}, "failed": {"barrier for electrons": "an error in a change of 1.63 eV, against a bar of 0.50 and 1.60 for predicting no change"}}, "known_limit": "Against 12 measured cases on GaN and SiC, ten of this method's conduction edges were within about 0.8 eV, as often high as low. MgO's was about 3 eV too low, and that of an oxide of Al and Ti 1.5 eV too high. So a change in the barrier for electrons between insulators was no better than predicting none.", "caveats": ["By our own rule, a cell is partly crystallised if its cations' strongest Bragg peak is over half a perfect crystal's. Glassy ones have 0.15 to 0.4 of it, and some lie between.", "The hybrid's gaps of these glasses can miss those of real films by about 2 eV either way. Silica's is 9.9 eV against a measured 8.9 (Afanas'ev and Stesmans, 2000), and MgO's barriers on GaN are 2.3 eV for holes and 0.1 for electrons, against a measured 1.2 and 2.8 (Supardan and colleagues, 2019)."], "against_photoemission": "This very pair wasn't compared. In the check's TiO₂ on GaN, the insulator's conduction edge over the channel's valence edge is 0.53 eV above one group's measured value, and the barrier for holes is 0.34 eV above one group's measured value. This design may miss by another amount.", "percent_of_stacks_with_a_gap": 100.0, "channel_gap_ev": 3.154, "values": {"electron_barrier_ev": 0.748, "hole_barrier_ev": 0.76, "insulator_gap_ev": 4.662, "density_g_cm3": 4.379, "optical_permittivity": 4.513}, "standard_errors_of_sampling": {"electron_barrier_ev": 0.101, "hole_barrier_ev": 0.063, "insulator_gap_ev": 0.094, "density_g_cm3": 0.073, "optical_permittivity": 0.073}, "tests_of_the_structures": {"stacks": {"calculated": 10, "passed": 10}, "cells_of_the_glass": {"calculated": 6, "passed": 6}}, "definitions": "The barrier for holes is the channel's valence edge less the insulator's, and that for electrons is the insulator's conduction edge less the channel's. By our own rule, the glass's valence edge passes over one filled level for every 20 anions, which in oxides usually puts it 0.2 to 0.7 eV under the highest, and with nitrogen can put it further. Its conduction edge passes over up to as many empty levels that are spread over fewer than ten atoms.", "run_times": ["r²SCAN and HSE06 on the channel's crystal in our DFT code (4 atoms): 11 s on 16 vCPUs (Intel Xeon).", "melt and quench of the insulator on the channel with PET-MAD, 10 runs (282 atoms): 697 to 2,134 s each on 16 vCPUs (AMD EPYC, Intel Xeon).", "r²SCAN relaxation of the stack in our DFT code, 10 runs (372 atoms): 369 to 894 s each on 16 vCPUs (AMD EPYC).", "melt, quench and vibrations of the glass with PET-MAD, on its energy's gradient, 6 runs (105 atoms): 3,963 to 4,126 s each on 4 vCPUs (AMD EPYC).", "r²SCAN relaxation of the glass in our DFT code, 6 runs (105 atoms): 159 to 551 s each on 16 vCPUs (AMD EPYC, Intel Xeon).", "levels of the glass in our DFT code, once with HSE06 and twice with dielectric-dependent PBE0, 6 runs (105 atoms): 315 to 553 s each on 16 vCPUs (AMD EPYC, Intel Xeon)."]}